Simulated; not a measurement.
{"formula": "Ag4SnP10", "space_group": "R3m", "property": "plasma frequency and Fermi velocity", "method": {"name": "r²SCAN", "program": "The DFT code and BoltzTraP2 26.3.1", "known_error": "In our tests on 28 metals, its plasma frequencies missed the measured ones by 13% in the median and were mostly too high, most of all in the magnets Fe and FeSn, at 1.7 and 2.6 times the measured."}, "caution": "Some of these results are doubtful; see the notes after them.", "structure": {"cell": {"a": 7.491, "c": 18.731}, "sites": [["Ag", "3a", 0, 0, 0], ["Ag", "9b", 0.1359, 0.8641, 0.463], ["Sn", "3a", 0, 0, 0.5859], ["P", "3a", 0, 0, 0.1308], ["P", "9b", 0.1544, 0.8456, 0.329], ["P", "9b", 0.1745, 0.8255, 0.8341], ["P", "9b", 0.1746, 0.8254, 0.9504]], "relaxed_in": "r²SCAN", "starting_structure": "a calculated one, made by putting other elements into a structure from the Materials Project or the Crystallography Open Database and relaxing it with the learned potential PET-OMat"}, "values": {"plasma_frequency_eV": null, "rms_fermi_velocity_1e5_m_per_s": null, "resistivity_times_mean_free_path_1e-16_ohm_m2": null}, "ground_state": {"method": "r²SCAN", "program": "dft", "energy_above_hull_meV_per_atom": 5, "magnetic_order": "none"}, "notes_on_the_results": {"notes": ["BoltzTraP2 interpolated the bands from 198 irreducible k-points. The sums over the Fermi surface are at 300 K, without spin–orbit coupling. The plasma frequency is Drude's, unscreened. All electrons are taken to have one mean free path λ, which isn't calculated. Correlations that make electrons heavier are left out. The figures below failed a check, so they are only a guide, and aren't given as values.", "The plasma frequency is 0.67 eV in the ab plane and 0.57 along c, with a root mean square of 0.64. The root-mean-square velocity is 4.11 × 10⁵ m/s. On their own k-mesh, these sums have 0.019 states per eV and atom at the Fermi level.", "The resistivity times λ is 458 × 10⁻¹⁶ Ω m² in the ab plane and 697 along c, with a harmonic mean of 517.", "With under 0.02 states per eV and atom at the Fermi level the sums are unsure, since the k-meshes may miss or misjudge such small pockets of carriers."]}, "run_times": {"this_property": ["r²SCAN single point with band energies, 5 runs (15 atoms, 196 k-points): from 14 s (bands at 40 k-points) to 50 s (bands at 320 k-points) on 16 vCPUs (AMD EPYC), summing to 2.4 min.", "BoltzTraP2, band interpolation and Boltzmann transport, 3 runs (15 atoms, 2 bands): from 2 s (85 irreducible k-points) to 3 s (198 irreducible k-points) on 4 vCPUs (AMD EPYC), summing to 8 s.", "Together these used 38 vCPU-minutes."]}}